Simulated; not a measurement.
{"formula": "GdAlO3", "space_group": "Pnma", "property": "barrier to an ion's migration", "of": {"ion": "Gd", "charge": 3, "mechanism": "vacancy", "path": "the easiest"}, "method": {"name": "r²SCAN in a supercell, on paths from nudged elastic bands in the learned potential PET-OMat", "program": "The DFT code, with UPET 0.3.1 and ASE 3.30 for the paths"}, "notes": ["The barrier is the least energy, above the lowest form of one isolated vacancy, at which the hops that were found join into an endless path. The energy to make the vacancy, its binding to other defects, and zero-point motion are left out.", "The potential's own figures and the size corrections come from structures that the learned potential PET-OMat relaxed and DFT didn't. The potential was trained on PBE, and has no notion of charge.", "Each energy has its own size correction, for the strain between the defect and its periodic copies, which the potential finds in a cell of 320 atoms. By a sum over point charges, the charge's interaction with its copies makes the barrier too high by about 2.0 eV divided by the static permittivity, which wasn't calculated.", "Fixed settings of the search for hops, unless a run says otherwise: BFGS relaxes the defect's forms to 0.015 eV/Å or for 150 steps, whichever comes first. Each hop is first relaxed halfway along, in up to 5 of the roomiest ways past the atoms in between. Only hops that may bear on a barrier, and a few more, get a band, by one of those ways. Another way gets one only if its middle lies below that band's top, so a lower way can be missed. A band starts with 5 to 9 images between its ends, and has springs of 1 eV/Å² and the improved tangent. FIRE moves it to 0.3 eV/Å or for 25 steps, and then, with its top image climbing and looser limits for the others, to 0.04 eV/Å or for 80 steps. A band that passes a resting place is split there. A top image that hasn't settled is then moved on its own, by BFGS. A hop is given up if its ends relax to other places, if over 0.12 eV/Å is left on its top image, or if an atom jumps over 2.2 Å between images. In a larger cell BFGS relaxes each form and saddle to 0.01 eV/Å or for 110 steps, with a saddle kept from moving along its band. Any band still running 120 minutes into the search is stopped, and so is any relaxation at 180 minutes.", "Fixed settings of DFT's correction of a hop: it takes up to 10 quasi-Newton steps, which start from the potential's force constants and move no atom over 0.2 Å. They end once the next is predicted to change the energy by under 0.02 eV, or 0.06 after the last that is allowed, and that change is added. A saddle whose first forces reach 0.15 eV/Å (rms) is also tested by a step off it, if any step is left.", "The remaining notes are on the crystal's structure and ground state.", "The gap in r²SCAN is typically 20 to 30% too narrow, by our tests.", "r²SCAN can choose the wrong magnetic order, or give one to a crystal that really has none."], "caution": "Some of these results are doubtful; see the notes after them.", "values": {"barrier_eV": 4.4, "path_crosses_the_crystal": "along b", "hops_calculated_in_DFT": [{"between": "two Gd sites", "length_Å": 3.75, "saddle_above_the_lowest_form_eV": 4.4}, {"between": "two Gd sites", "length_Å": 3.8, "direction": "along ⟨101⟩", "saddle_above_the_lowest_form_eV": 4.53}, {"between": "two Gd sites", "length_Å": 3.67, "direction": "along ⟨101⟩", "saddle_above_the_lowest_form_eV": 4.82}], "neighbours_of_the_moving_ion": {"at_the_limiting_saddle": "4 O at 2.11 to 2.19 Å and 4 Al at 2.80 to 2.85 Å", "nearest_other_atom_there": "O at 2.83 Å", "nearest_O_there_had_they_not_moved": "1.63 to 2.15 Å", "nearest_O_when_it_is_on_its_lattice_site": "8 at 2.30 to 2.62 Å"}, "size_correction_in_the_barrier_eV": -0.02, "by_the_learned_potential_alone": {"barrier_eV": 4.05, "energies_along_the_limiting_hop_without_size_correction_eV": [0.0, 0.45, 1.47, 3.0, 4.07, 3.1, 1.53, 0.47, 0.0], "limiting_hop_bows_by_Å": 0.1}}, "structure": {"cell": {"a": 5.307, "b": 7.444, "c": 5.247}, "sites": [["Gd", "4c", 0.0396, 0.25, 0.4911], ["Al", "4a", 0, 0, 0], ["O", "4c", 0.4849, 0.25, 0.5742], ["O", "8d", 0.2147, 0.5395, 0.7152]], "relaxed_in": "r²SCAN", "starting_structure": "a measured one from the Crystallography Open Database"}, "ground_state": {"method": "r²SCAN", "program": "dft", "energy_above_hull_meV_per_atom": 0, "magnetic_order": "antiferromagnetic"}, "notes_on_the_results": {"notes": ["The supercell has 80 atoms and repeats every 10.5 Å, with the crystal's lattice held. The vacancy is made by removing Gd³⁺, against a uniform background charge, so no polaron goes with it. A real vacancy may take a lower charge than that.", "The supercell's net moment is 7.0 μB with the vacancy at rest, and 7.0 at the saddle, where the moving Gd has 6.7. Each was started from one pattern of spins, and other states of the spins or orbitals, which weren't searched, could shift the barrier. Hops that differ only in the spins of their two sites count as one, so another of them may be lower.", "On the potential's vacancy and saddle, r²SCAN found forces of 0.10 eV/Å (rms). Relaxing them in r²SCAN moved atoms by up to 0.04 Å. That took 1 step for the vacancy and 1 step for the saddle.", "Joining hops into one network in all three directions takes 4.53 eV, by a calculation that rests partly on structures which only the potential relaxed.", "For such a defect a potential can be much farther from DFT than for a simple ion in a salt. The potential's own barrier is rough, as any over 3 eV is, since a potential learns few cells that are so squeezed. To the potential this lattice is squeezed, with a mean pressure of 5.3 GPa, which can shift its own values. PET-OMat takes no spins as input, and learned mostly from parallel ones.", "In the supercell the potential has 4.07 eV for the saddle that limits its own easiest path, and on the same structures, with no atom moved, a second potential, MACE-MPA-0, has 4.02 eV.", "The search follows a limited number of forms and hops, and can miss a lower path. Of 6 candidate hops, 3 were followed to a saddle."]}, "run_times": {"this_property": ["The learned potential PET-OMat, relaxations and nudged elastic bands for a vacancy's hops, then single points of the smaller cell in MACE-MPA-0 (79 atoms, at least 3 paths, minima and saddles relaxed again with 319 atoms): 4.0 min on 16 vCPUs (AMD EPYC).", "The learned potential PET-OMat, finite-difference Hessian to precondition DFT's steps, 4 runs (79 atoms): 58 to 80 s each on 4 vCPUs (AMD EPYC), summing to 4.7 min.", "r²SCAN single point, 8 runs (79 atoms, 1 k-point, spin-polarised, charged cell): 41 to 49 s each on 4 vCPUs (AMD EPYC), summing to 6.1 min.", "Together these used 1.8 vCPU-hours."]}}